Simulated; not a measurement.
{"formula": "ScAlSe3", "space_group": "Pnma", "property": "relaxed structure and formation energy", "method": {"name": "r²SCAN+rVV10", "program": "dft"}, "notes": ["A learned potential took the relaxation's first steps, and DFT finished it. No distortion of lower symmetry was looked for, except any that an order of spins or orbitals brings, so the crystal may be unstable against one.", "The hull is built from a list of measured and predicted phases of these elements, in the same method. Most of those were relaxed by a learned potential and then loosely by DFT, which in a few left the potential's cell as it was.", "In our tests the cohesive energies of 22 transition metals missed by 0.4 eV per atom on average, and a compound carries its elements' errors in proportion.", "A label such as Se1 counts that element's sites, in the structure's order.", "The formation energy is relative to hcp Sc (ferromagnetic in r²SCAN+rVV10, unlike the real metal; the moments lower that metal by about 40 meV per Sc atom), fcc Al and trigonal Se.", "The gap in r²SCAN+rVV10 is typically 20 to 30% too narrow, by our tests."], "values": {"formation_energy_eV_per_atom": -1.492, "energy_above_hull_meV_per_atom": 0, "cohesive_energy_eV_per_atom": 4.71, "band_gap_eV": 2.02, "gap_is_direct": false, "least_direct_gap_eV": 2.06, "density_g_per_cm3": 3.99, "volume_Å3_per_atom": 25.73, "magnetic_order": "none", "dimensions_of_bonding": 3, "is_polar": false, "nearest_neighbours_Å": {"Al–Se": 2.38, "Sc–Se": 2.65}, "neighbours": {"Sc": "6 Se (2 at 2.65, 3 at 2.74 and 1 at 2.75 Å) [ScSe₆ octahedron, angles 83 to 93°]", "Al": "4 Se (2 at 2.38 and 2 at 2.41 Å) [AlSe₄ tetrahedron, angles 106 to 113°]", "Se1": "1 Al at 2.38 Å and 3 Sc at 2.74 Å", "Se2": "2 Al at 2.41 Å (106° apart) and 1 Sc at 2.75 Å", "Se3": "1 Al at 2.38 Å and 2 Sc at 2.65 Å"}, "shortest_distances_of_other_pairs_Å": {"Sc–Al": 3.3, "Sc–Sc": 3.84, "Al–Al": 3.84}, "lowest_mixture_of_other_formulas": [{"formula": "Sc2Se3", "space_group": "Fddd", "share_of_atoms": 0.5, "formation_energy_eV_per_atom": -1.976, "structure_is_from": "the Materials Project"}, {"formula": "Al2Se3", "space_group": "Pnma", "share_of_atoms": 0.5, "formation_energy_eV_per_atom": -0.996, "structure_is_by_analogy": true}], "energy_above_that_mixture_meV_per_atom": -6}, "structure": {"cell": {"a": 10.479, "b": 3.844, "c": 12.777}, "sites": [["Sc", "4c", 0.1006, 0.25, 0.1159], ["Al", "4c", 0.2741, 0.25, 0.7989], ["Se", "4c", 0.0847, 0.25, 0.9016], ["Se", "4c", 0.0922, 0.25, 0.3306], ["Se", "4c", 0.2252, 0.25, 0.6172]], "relaxed_in": "r²SCAN+rVV10", "before_relaxation": {"source": "a guess, made by putting other elements into another crystal's structure, and relaxing or resizing it with learned potentials", "space_group": "Pnma", "cell": {"a": 10.609, "b": 3.866, "c": 12.915}, "sites": [["Sc", "4c", 0.1022, 0.25, 0.1136], ["Al", "4c", 0.2684, 0.25, 0.7955], ["Se", "4c", 0.0823, 0.25, 0.9001], ["Se", "4c", 0.0998, 0.25, 0.3266], ["Se", "4c", 0.2257, 0.25, 0.6143]]}}, "notes_on_the_results": {"notes": ["Through its 6 Se, Sc shares edges with 4 Sc and 2 Al, and corners with 3 Al. Through its 4 Se, Al shares edges with 2 Sc, and corners with 3 Sc and 2 Al (Al–Se–Al 106°).", "The Al₂Se₃ in the mixture lies 5 meV per atom below a measured form, which is in space group Cc (COD 2310488).", "An estimate puts this formula's other structure higher. It rests on a stored DFT result in the DFT code's r²SCAN, shifted by a fit to the scale of the DFT code's r²SCAN+rVV10. Only the shift depends on a structure that a learned potential relaxed. The nearest is in space group Ama2, and is estimated to lie about 25 meV per atom higher.", "The relaxed crystal is itself among the listed phases, one built by analogy with a form of ScGaSe₃.", "No moments survive from a start with parallel spins.", "The band gap is indirect, from Γ to a point near k = (0, 0.48, 0). The least direct gap lies at Γ. Here k is in the reciprocal axes of the conventional cell."], "on_the_method": {"known_error": "On compounds with a large volume per atom in our tests, it missed measured formation enthalpies by 0.06 eV per atom and volumes by 1.7% on average. Its competing phases and elements may have used any of our builds. Put on one zero, their energies agreed within 0.13 meV per atom in nine of ten, but about one magnetic run in fifty ended in another state."}}, "run_times": {"relaxation_and_ground_state": ["The learned potential PET-MAD, first guess at the structure, which DFT may not use (20 atoms): 14 s on 4 vCPUs (AMD EPYC).", "r²SCAN+rVV10 single point (20 atoms, 20 k-points, spin-polarised): 33 s on 4 vCPUs (AMD EPYC).", "r²SCAN+rVV10 single point (20 atoms, 84 k-points): 9 s on 16 vCPUs (AMD EPYC).", "r²SCAN+rVV10 relaxation (20 atoms, 20 k-points, 6 steps): 11 s on 16 vCPUs (AMD EPYC).", "r²SCAN+rVV10 single point with band energies, 2 runs (20 atoms, 20 k-points): 9 s (bands at 15 k-points) and 16 s (bands at 52 k-points) on 16 vCPUs (AMD EPYC).", "Together these used 15 vCPU-minutes."]}}